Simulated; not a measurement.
{"formula": "ScNiCuSi2", "space_group": "I-4m2", "property": "surface energy and work function", "of": {"face": "(0 0 1)", "termination": "half a plane of Sc, with Si at 1.15 Å beneath it as cut"}, "method": {"name": "r²SCAN on a slab", "program": "dft", "known_error": "In our r²SCAN tests, work functions were 0.2 eV too low on average and up to 0.7 (37 faces of 16 crystals), and five elements' mean surface energies within 21% of measurement; compounds' are untested."}, "notes": ["The slab has no spin, so any moment that Ni would take up at the face is left out.", "The surface stress is rough: in our test on one face of a metal, it went from 0.8 to 1.9 N/m with the mesh and the thickness.", "The cut leaves half of one plane on each side, and a face that ends in a whole plane can have very different values.", "The cut breaks 27.9 Sc–Si (2.91 Å), 13.9 Sc–Cu (3.10 Å), 13.9 Sc–Ni (3.10 Å) and 7.0 Si–Si (2.30 Å) bonds per nm², for the two new faces together.", "The slab is bare and stoichiometric. A learned potential (PET-OMat) chose its cut and starting positions, from which r²SCAN relaxed it. A reconstruction may have been missed, and no other thickness was tried."], "values": {"surface_energy_J_per_m2": 2.11, "work_function_eV": 3.3, "tensile_surface_stress_averaged_over_directions_N_per_m": 0.3, "outer_atoms_move_out_from_slab_middle_A": {"Sc": -0.43}}, "structure": {"cell": {"a": 3.789, "c": 9.799}, "sites": [["Sc", "2a", 0, 0, 0], ["Ni", "2c", 0, 0.5, 0.25], ["Cu", "2d", 0, 0.5, 0.75], ["Si", "4e", 0, 0, 0.3829]], "relaxed_in": "r²SCAN", "starting_structure": "a calculated one from the Alexandria database", "slab": {"atoms": 30, "thickness_A": 14.7, "surface_cell": {"a": 5.36, "b": 5.36, "gamma": 90.0}}}, "ground_state": {"method": "r²SCAN", "program": "dft", "energy_above_hull_meV_per_atom": 3, "magnetic_order": "none"}, "notes_on_the_results": {"notes": ["Another cut of this face gives 1.96 J/m², as the mean of its two sides.", "Another cut of this face gives 2.0 J/m², as the mean of its two sides."]}, "run_times": {"this_property": ["The learned potential PET-OMat, first guess at the structure, which DFT may not use (5 atoms): 6 s on 4 vCPUs (Intel Xeon).", "The learned potential PET-OMat, screening and relaxations of candidate slabs, 3 runs (at most 112 atoms): from 25 s (1 face) to 2.7 min (13 faces) on 16 vCPUs (AMD EPYC), summing to 3.6 min.", "r²SCAN relaxation in a fixed cell, 6 runs (cell with vacuum): from 18 s (15 atoms, 100 k-points, 4 steps) to 2.5 min (40 atoms, 40 k-points, 5 steps) on 16 vCPUs (Intel Xeon), summing to 6.2 min.", "r²SCAN single point, 9 runs: from 26 s (10 atoms, 1,694 k-points) to 1.9 min (30 atoms, 105 k-points, cell with vacuum) on 16 vCPUs (Intel Xeon), summing to 10 min.", "r²SCAN single point, 3 runs (5 atoms): from 97 s (4,275 k-points) to 2.0 min (2,835 k-points) on 4 vCPUs (Intel Xeon), summing to 5.2 min.", "Together these used 5.7 vCPU-hours.", "These runs were for 6 cuts of its faces together."]}}